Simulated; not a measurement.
{"formula": "Yb3Pt4", "space_group": "R-3", "property": "a calculation that gave no result", "of": {"calculation": "the analysis of the Fermi level"}, "method": {"name": "the analysis of the Fermi level, for the crystal as relaxed in r²SCAN", "program": "dft"}, "notes": ["The remaining notes are on the crystal's structure and ground state.", "r²SCAN binds trivalent Yb too weakly, by about 0.6 eV for each Yb atom beyond its usual error, and divalent YbCl₂ by 0.4, in our tests against measurement. It also puts Yb's filled 4f levels too high, which narrows the gap of a compound of divalent Yb or closes it.", "r²SCAN can give a metal moments that are too large, or that the real one lacks, and can choose the wrong order."], "caution": "The crystal's structure or ground state is in some doubt; see the notes after the results.", "structure": {"cell": {"a": 13.082, "c": 5.644}, "sites": [["Yb", "18f", 0.0443, 0.2107, 0.2362], ["Pt", "3a", 0, 0, 0], ["Pt", "3b", 0, 0, 0.5], ["Pt", "18f", 0.0543, 0.274, 0.719]], "relaxed_in": "r²SCAN", "starting_structure": "a measured one from the Crystallography Open Database"}, "ground_state": {"method": "r²SCAN", "program": "dft", "energy_above_hull_meV_per_atom": 65, "magnetic_order": "antiferromagnetic", "kind_of_order_is_decided_in_this_method": false}, "notes_on_the_results": {"notes": ["The DFT code has no result, since this run didn't finish.", "The remaining notes are on the crystal's structure and ground state.", "The magnetic order is undecided, since the lowest states are too close to rank with confidence."]}, "run_times": {"this_calculation": ["r²SCAN single point with density of states, with its SCF unconverged (28 atoms, 105 k-points, 540-point k-mesh for the density of states, spin-polarised): 12 min on 16 vCPUs (AMD EPYC).", "r²SCAN single point with density of states, with its SCF unconverged, 2 runs (28 atoms, 280 k-points, 540-point k-mesh for the density of states, spin-polarised): 57 to 85 min each on 32 vCPUs (Intel Xeon).", "r²SCAN single point with density of states (28 atoms, 105 k-points, 540-point k-mesh for the density of states, spin-polarised): 2.1 h on 32 vCPUs (Intel Xeon).", "r²SCAN single point with density of states, out of memory (28 atoms, 280 k-points, 540-point k-mesh for the density of states, spin-polarised): 6 s on 32 vCPUs (Intel Xeon).", "Together these used 147 vCPU-hours."]}}